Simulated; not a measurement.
{"formula": "ZnPt(CN)4", "space_group": "P4_2/mcm", "property": "Bader charges", "method": {"name": "r²SCAN, with Bader's analysis of the density", "program": "our DFT code", "known_error": "In our tests on over 100 crystals, our DFT code's and VASP's mean charges of an element differed by 0.01 e in the median, and by about 0.3 e at most, in perchlorates, where our DFT code's match a calculation with all the electrons."}, "notes": ["A Bader charge is not an oxidation state: in a salt it's usually smaller, and in an alloy it also counts how the atoms share the space.", "Our own script averages the atoms' charges, and gives any maximum of the density on a bond between two like atoms of a non-metal or metalloid to those atoms.", "The values leave out spin–orbit coupling.", "The remaining notes are on the crystal's structure and ground state.", "The gap in r²SCAN is typically 20 to 30% too narrow, by our tests.", "With spin–orbit coupling a gap in r²SCAN is usually too narrow, so it needn't be nearer the real one than the gap without."], "values": {"mean_charges_e": {"Zn": 1.39, "Pt": 0.69, "C": 0.95, "N": -1.47}, "mean_basin_volumes_Å3": {"Zn": 11.6, "Pt": 25.7, "C": 12.2, "N": 23.1}}, "structure": {"cell": {"a": 5.357, "c": 13.429}, "sites": [["Zn", "2b", 0, 0, 0.25], ["Pt", "2c", 0.5, 0.5, 0], ["C", "8o", 0.3154, 0.3154, 0.1033], ["N", "8o", 0.2055, 0.2055, 0.1631]], "relaxed_in": "r²SCAN", "starting_structure": "a measured one from the Crystallography Open Database"}, "ground_state": {"method": "r²SCAN", "program": "our DFT code", "energy_above_hull_meV_per_atom": 225, "magnetic_order": "none"}, "notes_on_the_results": {"notes": ["The basins leave out 7% of the cell, where the density is under 0.001 electrons per bohr³."]}, "run_times": {"this_property": ["Our DFT code, r²SCAN single point with Bader charges (20 atoms, 100 k-points): 17 s on 4 vCPUs (AMD EPYC)."]}}